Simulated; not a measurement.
{"formula": "KCaRhCl6", "space_group": "P-31c", "property": "effective masses", "method": {"name": "r²SCAN+rVV10 without spin–orbit coupling or phonons, as the bare bands' conductivity masses, averaged over each edge's carriers at 300 K", "program": "The DFT code and BoltzTraP2 26.3.1"}, "notes": ["A carrier's mass is the harmonic mean over directions.", "The distance to the next band is the least at one k-point, among the states within 0.1 eV of the edge.", "Coordinates of k are in the reciprocal axes of the conventional cell.", "The remaining notes are on the crystal's structure and ground state.", "In our tests on compounds of Rh, Ir, Pd, Pt or Au with oxygen or a halogen, the gap in r²SCAN+rVV10 was typically 30 to 50% narrower than HSE06's, which may itself be too wide."], "caution": "Some of these results are doubtful; see the notes after them.", "values": {"electron_mass_mₑ": 21, "electron_masses_by_direction_mₑ": {"in the ab plane": 19, "along c": 27}, "electron_density_of_states_mass_mₑ": 23, "effective_density_of_conduction_states_at_300_K_per_cm3": 2.7e+21, "conduction_bottom_at": "M", "distance_to_the_next_conduction_band_eV": 0.0, "hole_mass_mₑ": 7.3, "hole_masses_by_direction_mₑ": {"in the ab plane": 8.8, "along c": 5.4}, "hole_density_of_states_mass_mₑ": 17, "effective_density_of_valence_states_at_300_K_per_cm3": 1.7e+21, "valence_top_at": "near k = (0.56, −0.11, 0.22)", "distance_to_the_next_valence_band_eV": 0.0}, "structure": {"cell": {"a": 6.645, "c": 12.974}, "sites": [["K", "2b", 0, 0, 0], ["Ca", "2c", "1/3", "2/3", 0.25], ["Rh", "2d", "2/3", "1/3", 0.25], ["Cl", "12i", 0.0419, 0.3858, 0.6428]], "relaxed_in": "r²SCAN+rVV10", "starting_structure": "a calculated one from the Alexandria database"}, "ground_state": {"method": "r²SCAN+rVV10", "program": "dft", "energy_above_hull_meV_per_atom": 45, "magnetic_order": "none"}, "notes_on_the_results": {"notes": ["The conduction band comes within 0.02 eV of its bottom at a point near k = (0.56, −0.11, 0.22) too."], "on_the_method": {"known_error": "We have no test on bands as narrow as its electrons' and holes', whose masses depend strongly on the functional, and whose real carriers often hop as small polarons."}}, "run_times": {"this_property": ["r²SCAN+rVV10 single point with band energies, 5 runs (18 atoms, 32 k-points): from 6 s (bands at 24 k-points) to 37 s (bands at 320 k-points) on 16 vCPUs, summing to 1.8 min.", "r²SCAN+rVV10 single point with band energies (18 atoms, 32 k-points, bands at 1 k-point): 7 s on 4 vCPUs (AMD EPYC).", "BoltzTraP2, band interpolation and Boltzmann transport (18 atoms, 10 bands, 185 irreducible k-points): 7 s on 4 vCPUs (AMD EPYC).", "Together these used 30 vCPU-minutes."]}}